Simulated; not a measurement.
{"formula": "Pb2O3", "space_group": "Pnma", "property": "Bader charges", "method": {"name": "r²SCAN, with Bader's analysis of the density", "program": "our DFT code", "known_error": "In our tests on over 100 crystals, our DFT code's and VASP's mean charges of an element differed by 0.01 e in the median, and by about 0.3 e at most, in perchlorates, where our DFT code's match a calculation with all the electrons."}, "notes": ["Sites are numbered by element in the order of the structure's list, and are given only where an element's atoms differ by 0.05 e or more.", "A Bader charge is not an oxidation state: in a salt it's usually smaller, and in an alloy it also counts how the atoms share the space.", "Our own script averages the atoms' charges, and gives any maximum of the density on a bond between two like atoms of a non-metal or metalloid to those atoms.", "The values leave out spin–orbit coupling."], "caution": "The crystal's structure or ground state is in some doubt; see the notes after the results.", "values": {"mean_charges_e": {"Pb": 1.76, "O": -1.18}, "charges_of_unlike_sites_e": {"Pb1": 2.12, "Pb2": 1.41}, "mean_basin_volumes_Å3": {"Pb": 17.1, "O": 13.6}}, "structure": {"cell": {"a": 6.019, "b": 8.48, "c": 5.877}, "sites": [["Pb", "4a", 0, 0, 0], ["Pb", "4c", 0.0369, 0.25, 0.4972], ["O", "4c", 0.4715, 0.25, 0.5945], ["O", "8d", 0.1974, 0.5427, 0.6909]], "relaxed_in": "r²SCAN", "starting_structure": "a calculated one from the Open Quantum Materials Database"}, "ground_state": {"method": "r²SCAN", "program": "our DFT code", "energy_above_hull_meV_per_atom": 59, "magnetic_order": "none"}, "notes_on_the_results": {"notes": ["The remaining notes are on the crystal's structure and ground state.", "Another structure of this formula, one from the Materials Project in space group P2_1/c, lies 50 meV per atom below the crystal.", "At its size, the gap in r²SCAN is typically 20 to 40% too narrow, by our tests, and can be under half the real one."]}, "run_times": {"this_property": ["Our DFT code, r²SCAN single point with Bader charges (20 atoms, 144 k-points): 21 s on 4 vCPUs (AMD EPYC)."]}}